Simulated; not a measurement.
{"formula": "DyVO4", "space_group": "I4_1/amd", "property": "the elastic constants, and the bulk, shear and Young's moduli", "method": {"name": "small strains, starting from the crystal as relaxed in BEEF-vdW", "program": "VASP 6.6.1", "run_in": "BEEF-vdW", "as_run": ["VASP strained the relaxed crystal, in BEEF-vdW."], "in_general": "The cell is strained slightly along each independent direction, its atoms are relaxed, and the elastic constants are read from the stresses, in the ground state's own method and magnetic order. The moduli are Hill's means for a dense polycrystal at 0 K. They say how a perfect crystal gives at first, and nothing of when it yields or breaks. Our DFT code, VASP or ABINIT gives the forces and stresses, and our own scripts fit the constants to them. Outside our DFT code they also relax the atoms, and they correct VASP's stress for its cutoff.", "caveats": ["Our PAW files hold the 4f electrons of Dy in the core, as those of a trivalent ion, so its 4f moments and levels are left out unless a method treats that shell by name."]}, "notes": ["VASP strained the relaxed crystal, in BEEF-vdW."], "caution": "Some of these results are doubtful; see the notes after them.", "structure": {"origin_choice": 2, "cell": {"a": 7.22, "c": 6.343}, "sites": [["Dy", "4a", 0, 0.75, 0.125], ["V", "4b", 0, 0.25, 0.375], ["O", "16h", 0, 0.0665, 0.2016]], "relaxed_in": "BEEF-vdW", "starting_structure": "a measured one from the Crystallography Open Database"}, "values": {"bulk_modulus_in_GPa": 124, "shear_modulus_in_GPa": 50, "Young's_modulus_in_GPa": 131}, "notes_on_the_results": {"notes": ["Elastic constants in GPa (atoms relaxed under strains of about 1%, x along a and y in the plane of a and b): C₁₁ = 224, C₁₂ = 41.0, C₁₃ = 79.2, C₃₃ = 291, C₄₄ = 44.9, C₆₆ = 18.8.", "A polycrystal, by Hill's mean: bulk modulus 124 GPa, shear modulus 49.6 GPa, Young's modulus 131 GPa, Poisson's ratio 0.32. The crystal is so anisotropic that the mean is only a rough guide, since Reuss's and Voigt's bounds put the shear modulus between 41.5 and 57.7 GPa."]}, "run_times": {"this_calculation": ["The learned potential PET-OMat, finite-difference Hessian to precondition DFT's relaxation, 4 runs (12 atoms): 8 to 9 s each on 4 vCPUs (Intel Xeon), summing to 35 s.", "VASP, BEEF-vdW relaxation in a fixed cell for the elastic constants, 4 runs (12 atoms, 5×5×5 k-mesh): from 2.6 min (3 steps) to 3.7 min (4 steps) on 16 vCPUs (Intel Xeon), summing to 13 min.", "Together these used 3.4 vCPU-hours."]}}